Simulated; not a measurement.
{"formula": "CoIn2", "space_group": "P-1", "property": "surface energy and work function", "of": {"face": "(1 1 -1)", "termination": "In, with Co at 0.21 Å beneath it as cut"}, "method": {"name": "r²SCAN on a slab", "program": "dft", "known_error": "In our r²SCAN tests on four faces of Fe and Ni, work functions were 0.25 to 1.0 eV too low, and Fe's mean surface energy matched measurement; other magnets' are untested."}, "notes": ["The slab was started in the crystal's magnetic order, and no other was tried at the face.", "The surface stress is rough: in our test on one face of a metal, it went from 0.8 to 1.9 N/m with the mesh and the thickness.", "The moments are sizes, for each element's outermost atoms, however deep those lie. Each is within a sphere whose radius is about 0.4 of its atom's shortest bond, so a change in that bond at the face changes the value by that alone.", "The slab is bare and stoichiometric. A learned potential (PET-OMat) chose its cut and starting positions, from which r²SCAN relaxed it. A reconstruction may have been missed, and no other thickness was tried.", "The remaining notes are on the crystal's structure and ground state.", "r²SCAN puts the magnetic metals Cr, Fe and Co too low in energy beside many of their compounds, so one that has been made can seem unstable, most of all where that element is among its competing phases.", "r²SCAN can give a metal moments that are too large, or that the real one lacks, and can choose the wrong order."], "caution": "The crystal's structure or ground state is in some doubt; see the notes after the results.", "values": {"surface_energy_J_per_m2": 0.76, "work_function_eV": 4.18, "tensile_surface_stress_averaged_over_directions_N_per_m": 1.2, "outer_atoms_move_out_from_slab_middle_A": {"In": 0.1}, "moment_within_spheres_of_topmost_atoms_μB": {"Co": 1.65}, "their_moment_within_spheres_in_the_crystal_μB": {"Co": 1.41}}, "structure": {"cell": {"a": 5.32, "b": 9.301, "c": 9.382, "alpha": 104.52, "beta": 90.07, "gamma": 97.79}, "sites": [["Co", "2i", 0.0161, 0.494, 0.2493], ["Co", "2i", 0.1107, 0.0051, 0.3909], ["Co", "2i", 0.3891, 0.9943, 0.109], ["Co", "2i", 0.48, 0.504, 0.2507], ["In", "2i", 0.1303, 0.0767, 0.8908], ["In", "2i", 0.1866, 0.2565, 0.6076], ["In", "2i", 0.1952, 0.2417, 0.2706], ["In", "2i", 0.2306, 0.4195, 0.976], ["In", "2i", 0.2687, 0.5802, 0.5237], ["In", "2i", 0.302, 0.7569, 0.2297], ["In", "2i", 0.3165, 0.7435, 0.8919], ["In", "2i", 0.3699, 0.9257, 0.6104]], "relaxed_in": "r²SCAN", "starting_structure": "a measured one from the Crystallography Open Database", "slab": {"atoms": 72, "thickness_A": 12.4, "surface_cell": {"a": 10.78, "b": 11.32, "gamma": 62.3}}}, "ground_state": {"method": "r²SCAN", "program": "dft", "energy_above_hull_meV_per_atom": 54, "magnetic_order": "ferrimagnetic", "kind_of_order_is_decided_in_this_method": false}, "notes_on_the_results": {"notes": ["The cut breaks 25.9 In–In (3.02 to 3.52 Å), 14.8 Co–In (2.72 to 2.77 Å) and 3.7 Co–Co (2.38 to 2.46 Å) bonds per nm², for the two new faces together.", "Another cut of this face gives 0.77 J/m².", "The remaining notes are on the crystal's structure and ground state.", "The crystal's relaxation began in space group Fddd with 12 atoms in the primitive cell, and didn't keep that symmetry.", "The magnetic order is undecided, since the lowest states are too close to rank with confidence."]}, "run_times": {"this_property": ["The learned potential PET-OMat, first guess at the structure, which DFT may not use (24 atoms): 7 s on 4 vCPUs (AMD EPYC).", "The learned potential PET-OMat, screening and relaxations of candidate slabs, 3 runs (at most 96 atoms): from 1.8 min (1 face) to 6.2 min (15 faces) on 16 vCPUs (AMD EPYC), summing to 11 min.", "r²SCAN relaxation in a fixed cell, 4 runs (spin-polarised, cell with vacuum): from 99 min (48 atoms, 28 k-points, 6 steps) to 11 h (72 atoms, 16 k-points, 11 steps) on 16 vCPUs (AMD EPYC), summing to 22 h.", "r²SCAN relaxation in a fixed cell (48 atoms, 28 k-points, spin-polarised, cell with vacuum, 7 steps): 4.6 h on 32 vCPUs (Intel Xeon).", "r²SCAN single point, 7 runs (spin-polarised): from 13 min (24 atoms, 480 k-points) to 43 min (48 atoms, 66 k-points, cell with vacuum) on 32 vCPUs (AMD EPYC), summing to 3.0 h.", "r²SCAN relaxation in a fixed cell, with its SCF unconverged (48 atoms, 28 k-points, spin-polarised, cell with vacuum): 25 min on 16 vCPUs (AMD EPYC).", "r²SCAN single point, with its SCF unconverged, 2 runs (48 atoms, 66 k-points, spin-polarised, cell with vacuum): 68 min to 2.0 h each on 32 vCPUs (AMD EPYC).", "r²SCAN single point, out of memory (48 atoms, 66 k-points, spin-polarised, cell with vacuum): 4 s on 32 vCPUs (AMD EPYC).", "Together these used 697 vCPU-hours.", "These runs were for 5 cuts of its faces together."]}}